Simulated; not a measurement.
{"formula": "YbNi2Si2", "space_group": "I4/mmm", "property": "magnetic moments under pressure", "method": {"name": "r²SCAN, from cells of slightly less and more volume with the shape and atoms relaxed, at 0 K", "program": "dft", "known_error": "In our tests of r²SCAN on three strongly magnetic metals, the net moment's fall with pressure was within 12% of the measured one in two of them, but three times too small in YFe₂, and in 29 crystals whose d ln m/d ln V was 1 or more, another meta-GGA found no magnetic order in half, and typically differed by a factor of two in the rest."}, "notes": ["The values leave out spin–orbit coupling.", "The remaining notes are on the crystal's structure and ground state.", "r²SCAN binds trivalent Yb too weakly, by about 0.6 eV for each Yb atom beyond its usual error, and divalent YbCl₂ by 0.4, in our tests against measurement. It also puts Yb's filled 4f levels too high, which narrows the gap of a compound of divalent Yb or closes it."], "caution": "The crystal's structure or ground state is in some doubt; see the notes after the results.", "values": {"log_moment_slope_with_log_volume": -1.72, "hydrostatic_bulk_modulus_GPa": 129}, "structure": {"cell": {"a": 3.922, "c": 9.527}, "sites": [["Yb", "2a", 0, 0, 0], ["Ni", "4d", 0, 0.5, 0.25], ["Si", "4e", 0, 0, 0.3721]], "relaxed_in": "r²SCAN", "starting_structure": "a calculated one from the Materials Project"}, "ground_state": {"method": "r²SCAN", "program": "dft", "energy_above_hull_meV_per_atom": 0, "magnetic_order": "antiferromagnetic", "kind_of_order_is_decided_in_this_method": false}, "notes_on_the_results": {"notes": ["With 2% less and more volume (steps of 0.02 in ln V), and the shape and atoms relaxed, in the same magnetic order, the pressure changes by +2.69 and −2.46 GPa, which is a bulk modulus of 129 GPa. Each 1% of volume changes a by 0.37% and c by 0.27%.", "The integral of the spin density's size, which is 0.07 μB per atom, changes by +3.55% when squeezed and by −3.33% when stretched, so d ln m/d ln V is −1.72.", "The remaining notes are on the crystal's structure and ground state.", "The magnetic order is undecided, since the lowest states are too close to rank with confidence. DFT often gives a metal weak moments that the real one lacks, so this one's may not be real.", "Spin–orbit coupling takes the ground state's density of states at the Fermi level from 1.10 to 1.44 per eV per atom. So large a change may come from a sharp peak, and is then unreliable.", "Spin–orbit coupling takes the ground state's largest spin moment from 0.32 to 0.16 μB."]}, "run_times": {"this_property": ["r²SCAN relaxation in a fixed cell, 7 runs (10 atoms, 588 k-points, spin-polarised): from 42 s (1 step) to 91 s (3 steps) on 16 vCPUs (AMD EPYC), summing to 7.7 min."]}}